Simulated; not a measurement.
{"formula": "Yb4Ni6Al23", "space_group": "C2/m", "property": "relaxed structure and formation energy", "method": {"name": "r²SCAN", "program": "dft", "known_error": "On alloys and other crystals with few anions or none in our tests, it missed measured formation enthalpies by 0.05 eV per atom and volumes by 1.5% on average. Its competing phases and elements may have used any of our builds. Put on one zero, their energies agreed within 0.13 meV per atom in nine of ten, but about one magnetic run in fifty ended in another state."}, "notes": ["A learned potential took the relaxation's first steps, and DFT finished it. No distortion of lower symmetry was looked for, except any that an order of spins or orbitals brings, so the crystal may be unstable against one.", "The values with spin–orbit coupling rest on a further run, with no atom moved. All the others leave it out.", "The hull is built from a list of measured and predicted phases of these elements, in the same method. Most of those were relaxed by a learned potential and then loosely by DFT, which in a few left the potential's cell as it was.", "In our tests the cohesive energies of 22 transition metals missed by 0.4 eV per atom on average, and a compound carries its elements' errors in proportion.", "The states at the Fermi level are averaged over about 0.1 eV.", "A label such as Yb1 counts that element's sites, in the structure's order.", "The formation energy is relative to fcc Yb, ferromagnetic fcc Ni and fcc Al.", "Our list of phases has no other structure of this formula, so none was compared.", "r²SCAN binds trivalent Yb too weakly, by about 0.6 eV for each Yb atom beyond its usual error, and divalent YbCl₂ by 0.4, in our tests against measurement. It also puts Yb's filled 4f levels too high, which narrows the gap of a compound of divalent Yb or closes it."], "caution": "Some of these results are doubtful; see the notes after them.", "values": {"formation_energy_eV_per_atom": -0.504, "energy_above_hull_meV_per_atom": 0, "cohesive_energy_eV_per_atom": 4.1, "band_gap_eV": 0.0, "states_at_fermi_level_per_eV_per_atom": 0.31, "unenhanced_sommerfeld_coefficient_mJ_per_K2_per_mol_of_atoms": 0.72, "density_g_per_cm3": 5.22, "volume_Å3_per_atom": 16.06, "magnetic_order": "none", "formation_energy_with_spin_orbit_eV_per_atom": -0.51, "band_gap_with_spin_orbit_eV": 0.0, "states_at_fermi_level_with_spin_orbit_per_eV_per_atom": 0.57, "dimensions_of_bonding": 3, "is_polar": false, "nearest_neighbours_Å": {"Ni–Al": 2.33, "Al–Al": 2.59, "Yb–Al": 2.98}, "neighbours": {"Yb1": "13 Al at 2.98 to 3.30 Å and 2 Ni at 3.23 Å", "Yb2": "13 Al at 3.01 to 3.29 Å and 2 Ni at 3.20 Å", "Ni1": "9 Al at 2.38 to 2.75 Å", "Ni2": "7 Al at 2.33 to 2.50 Å and 2 Yb at 3.20 Å", "Ni3": "8 Al at 2.36 to 2.52 Å and 2 Yb at 3.23 Å", "Al1 and Al2": "8 Al at 2.83 to 3.10 Å and 4 Yb at 3.12 to 3.14 Å [cuboctahedron]", "Al3": "3 Ni (1 at 2.38 and 2 at 2.50 Å), 6 Al at 2.62 to 2.80 Å and 1 Yb at 3.20 Å [1 more Ni at 3.08 Å]", "Al4": "2 Ni at 2.37 and 2.43 Å (154° apart), 7 Al (2 at 2.73, 2 at 2.83 and 3 at 3.01 Å) and 3 Yb (2 at 3.15 and 1 at 3.30 Å)", "Al5": "2 Ni at 2.45 and 2.46 Å, 7 Al at 2.69 to 3.03 Å and 2 Yb at 3.07 Å", "Al6": "3 Ni (1 at 2.40 and 2 at 2.50 Å), 6 Al at 2.59 to 3.05 Å and 3 Yb (2 at 3.01 and 1 at 3.24 Å)", "Al7": "3 Ni (2 at 2.37 and 1 at 2.52 Å), 6 Al at 2.60 to 2.74 Å and 1 Yb at 3.03 Å", "Al8": "2 Ni at 2.43 Å, 7 Al at 2.59 to 3.10 Å and 3 Yb (2 at 2.98 and 1 at 3.29 Å)", "Al9": "1 Ni at 2.33 Å, 8 Al at 2.83 to 3.03 Å and 3 Yb (1 at 3.09, 1 at 3.15 and 1 at 3.17 Å) [distorted cuboctahedron]", "Al10": "3 Ni (1 at 2.49 and 2 at 2.52 Å), 7 Al at 2.69 to 3.01 Å and 2 Yb at 3.02 Å", "Al11": "3 Ni (1 at 2.36 and 2 at 2.46 Å) and 7 Al (3 at 2.69, 2 at 2.77 and 2 at 3.03 Å)", "Al12": "8 Al at 2.69 to 2.92 Å, 2 Ni at 2.75 Å and 2 Yb at 3.13 and 3.20 Å"}, "lowest_mixture_of_other_formulas": [{"formula": "YbNi3Al9", "space_group": "R32", "share_of_atoms": 0.657, "formation_energy_eV_per_atom": -0.515, "structure_is_by_analogy": true}, {"formula": "YbNiAl4", "space_group": "Cmcm", "share_of_atoms": 0.182, "formation_energy_eV_per_atom": -0.533, "structure_is_by_analogy": true}, {"formula": "YbAl3", "space_group": "Pm-3m", "share_of_atoms": 0.162, "formation_energy_eV_per_atom": -0.387, "structure_is_from": "the Materials Project"}], "energy_above_that_mixture_meV_per_atom": -6}, "measured": ["Measured at an unlisted temperature: a = 15.834 Å, b = 4.069 Å, c = 18.180 Å and β = 112.84° (Zeitschrift für Kristallographie - New Crystal Structures 211, 219, 1996; COD 8103892). The relaxed volume is 1.8% smaller. In the measured cell, the relaxed fractional coordinates put every atom within 0.04 Å of its measured place.", "Measured: volume 16.36 Å³/atom (diffraction)."], "structure": {"cell": {"a": 15.766, "b": 4.049, "c": 18.008, "beta": 112.72}, "sites": [["Yb", "4i", 0.2637, 0, 0.7178], ["Yb", "4i", 0.4243, 0, 0.0927], ["Ni", "4i", 0.0069, 0, 0.635], ["Ni", "4i", 0.2284, 0, 0.8981], ["Ni", "4i", 0.3109, 0, 0.4334], ["Al", "2a", 0, 0, 0], ["Al", "4i", 0.08, 0, 0.1857], ["Al", "4i", 0.0903, 0, 0.5497], ["Al", "4i", 0.0922, 0, 0.7798], ["Al", "4i", 0.1448, 0, 0.3559], ["Al", "4i", 0.2014, 0, 0.0204], ["Al", "4i", 0.2555, 0, 0.5471], ["Al", "4i", 0.2719, 0, 0.1762], ["Al", "4i", 0.379, 0, 0.9051], ["Al", "4i", 0.39, 0, 0.3373], ["Al", "4i", 0.4321, 0, 0.5615], ["Al", "4i", 0.468, 0, 0.7202]], "relaxed_in": "r²SCAN", "before_relaxation": {"source": "a measured one from the Crystallography Open Database", "space_group": "C2/m", "cell": {"a": 15.834, "b": 4.069, "c": 18.18, "beta": 112.84}, "sites": [["Yb", "4i", 0.2637, 0, 0.7181], ["Yb", "4i", 0.4249, 0, 0.0927], ["Ni", "4i", 0.0074, 0, 0.6369], ["Ni", "4i", 0.2282, 0, 0.8986], ["Ni", "4i", 0.3107, 0, 0.4326], ["Al", "2a", 0, 0, 0], ["Al", "4i", 0.0811, 0, 0.1861], ["Al", "4i", 0.09, 0, 0.551], ["Al", "4i", 0.0919, 0, 0.7812], ["Al", "4i", 0.1446, 0, 0.3562], ["Al", "4i", 0.1998, 0, 0.0195], ["Al", "4i", 0.2556, 0, 0.5468], ["Al", "4i", 0.2726, 0, 0.1763], ["Al", "4i", 0.3793, 0, 0.9052], ["Al", "4i", 0.3885, 0, 0.336], ["Al", "4i", 0.4326, 0, 0.5596], ["Al", "4i", 0.4676, 0, 0.7203]]}}, "notes_on_the_results": {"notes": ["The relaxed crystal is itself among the listed phases, one from the Materials Project, and the Materials Project or the COD lists a sample in its space group.", "No lower state came from starting with parallel or opposed spins.", "Spin–orbit coupling's change in the states at the Fermi level is so large that it may come from a sharp peak in the density of states, and is then unreliable."]}, "run_times": {"relaxation_and_ground_state": ["The learned potential PET-OMat, first guess at the structure, which DFT may not use (33 atoms): 12 s on 4 vCPUs (Intel Xeon).", "r²SCAN single point, 13 runs: from 13 s (33 atoms, 24 k-points, spin-polarised) to 75 s (66 atoms, 40 k-points, spin-polarised, light settings) on 16 vCPUs (AMD EPYC), summing to 6.9 min.", "r²SCAN relaxation (33 atoms, 80 k-points, 7 steps): 17 s on 16 vCPUs (AMD EPYC).", "r²SCAN single point with band energies (33 atoms, 120 k-points, bands at 155 k-points): 52 s on 16 vCPUs (AMD EPYC).", "r²SCAN single point with density of states (33 atoms, 48 k-points, 384-point k-mesh for the density of states): 35 s on 16 vCPUs (AMD EPYC).", "r²SCAN+SOC single point with density of states (33 atoms, 48 k-points, 384-point k-mesh for the density of states): 2.2 min on 16 vCPUs (AMD EPYC).", "Together these used 2.9 vCPU-hours."]}}